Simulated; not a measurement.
{"formula": "BaIrInSn", "space_group": "R3m", "property": "electric field gradients and quadrupole couplings", "method": {"name": "r²SCAN", "program": "dft", "known_error": "These runs use's own PAW data, which differ from the ground state's."}, "notes": ["The gradients are for atoms at rest. Vzz is the tensor's principal value of largest size. A coupling is the size of eQVzz/h, for the isotope's tabulated quadrupole moment Q (Stone, IAEA, INDC(NDS)-0833, 2021).", "Spin–orbit coupling is left out, which can move the gradients at and beside Ir, In and Sn. In our tests it moved some heavy elements' by next to nothing, and Bi's in Bi₂Se₃ by over half."], "caution": "Some of these results are doubtful; see the notes after them.", "structure": {"cell": {"a": 4.606, "c": 18.535}, "sites": [["Ba", "3a", 0, 0, 0], ["Ir", "3a", 0, 0, 0.1793], ["In", "3a", 0, 0, 0.7954], ["Sn", "3a", 0, 0, 0.5439]], "relaxed_in": "r²SCAN", "starting_structure": "a calculated one from the Alexandria database"}, "values": {"sites": {"Ba": {"Vzz_1e21_V_per_m2": -10.1, "asymmetry": 0.0, "isotope": "137Ba", "quadrupole_coupling_size_MHz": 57.6, "highest_NQR_line_MHz": 28.8}, "Ir": {"Vzz_1e21_V_per_m2": 19.6, "asymmetry": 0.0, "Vzz_axis": "along c", "isotope": "191Ir", "quadrupole_coupling_size_MHz": 387, "highest_NQR_line_MHz": 194}, "In": {"Vzz_1e21_V_per_m2": 9.72, "asymmetry": 0.0, "isotope": "115In", "quadrupole_coupling_size_MHz": 182, "highest_NQR_line_MHz": 30.3}, "Sn": {"Vzz_1e21_V_per_m2": 16.6, "asymmetry": 0.0}}}, "ground_state": {"method": "r²SCAN", "program": "dft", "energy_above_hull_meV_per_atom": 90, "magnetic_order": "none"}, "notes_on_the_results": {"notes": ["By Löwdin's projections in the DFT code, Ir's d orbitals hold 8.25 electrons, and dxy + dx²−y² − (dxz + dyz)/2 − dz² is −0.12, with z along the axis of Vzz. These counts move charge from anions to cations, so they compare only between sites with like neighbours, and to about 0.03 electron. A positive imbalance makes Vzz more positive, but uneven p orbitals, which aren't counted, often outweigh it.", "The gradient at Ir is less sure than the known error says.", "At Ba, In and Sn, a coarser mesh of k-points may change the gradient by up to a quarter, or by 0.04 × 10²¹ V/m² where it is small."]}, "run_times": {"this_property": ["r²SCAN single point with electric field gradients (4 atoms, 8,640 k-points): 70 s on 4 vCPUs (Intel Xeon).", "r²SCAN single point with electric field gradients on a coarser k-mesh as a check (4 atoms, 4,000 k-points): 36 s on 4 vCPUs (Intel Xeon).", "r²SCAN single point (4 atoms, 2,048 k-points): 33 s on 4 vCPUs (Intel Xeon).", "Together these used 9.3 vCPU-minutes."]}}